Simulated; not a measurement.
{"material": "amorphous SiO₂/largely crystalline HfO₂ with an oxide layer of 75% Sn and 25% Sc", "family": "dipole layers between amorphous silica and largely crystalline hafnia", "design": {"dopant": "Sc", "codopant": "Sn", "share": 75}, "added_cations_1e14_per_cm2": {"Sc": 1.81, "Sn": 5.44}, "method": "Learned potentials made this structure. NEP89 quenched the two films, and PET-MAD relaxed them, and then, with every mass set to 25 u, melted the middle of the stack at 5000 K, held it at 3200 K for 4.5 ps, cooled it to 1400 K in 9 ps and then to 100 K, and relaxed it. r²SCAN at 500 eV (PAW, Γ point, dipole correction) then relaxed it for up to 12 steps, towards 0.12 eV/Å. Atoms tagged 0 stayed where the potentials put them, and those tagged 2 moved as one body. The undoped stacks' and crystalline oxides' values were calculated beforehand in the DFT code, with the same PAW files. A threshold shift is the vacuum step of a blank, which is the same stack with a layer of HfO₂, less this stack's.", "check_against_measurements": "This method missed its check: for six elements, differences between mean shifts were 0.32 V off, where 0.25 was allowed and predicting no change gives 0.44. That supports a large change's direction, and not its size. The other quantities are unchecked. Measured with Sc alone, in other stacks: −0.05 V for a whole film of its oxide, with fixed charge taken out (Adachi et al., ECS Transactions 11(4), 157, 2007). No measured shift was compared for Sn.", "limits": "There is no silicon channel, gate metal or fixed charge, and the layer was put at the interface by hand. The potentials have no explicit long-range electrostatics. PET-MAD's energies favour large dipoles more than r²SCAN's do, so it probably exaggerates differences between layers. The slab's free faces can set its gap. The melt's height is fixed by an assumed volume for each oxide, which the added thickness mostly repeats.", "note": "This is one small glass. Its step scatters from glass to glass by 0.6 to 1.2 V, depending on the layer, so only the mean of many is a prediction. A state's shares are as the DFT code divides it among the atoms, and another division would give other shares.", "zero_of_the_shifts": "The blank only adds HfO₂ to HfO₂, which should shift nothing, yet its vacuum step lies 0.26 ± 0.05 V from that of the stack with no layer, for an unknown cause. So the zero of these shifts is unsure by about that much, and those from the blank were mostly more negative than the measured ones. This layer's mean shift is negative from the blank and positive from the stack with no layer, so the calculation doesn't show which way it moves a threshold.", "threshold_shift_of_all_cells_V": {"mean": -0.063, "standard_error": 0.071, "cells": 120, "mean_from_the_stack_with_no_layer": 0.221}, "r2SCAN": {"vacuum_step_hafnia_less_silica_eV": -1.721, "slab_gap_eV": 3.217, "highest_filled_state_shares": {"O": 0.95, "Si": 0.0, "Hf": 0.05, "Sn": 0.0, "Sc": 0.0}, "lowest_empty_state_shares": {"O": 0.6, "Si": 0.04, "Hf": 0.04, "Sn": 0.31, "Sc": 0.01}, "threshold_shift_V": 0.076, "largest_force_left_eV_per_angstrom": 0.052, "dopants": {"Sc": {"effective_coordination_number": 3.62, "oxygen_bond_angstrom": 1.993, "share_of_its_oxygens_on_Si": 0.75, "share_of_its_oxygens_on_Hf": 0.5}, "Sn": {"effective_coordination_number": 4.77, "oxygen_bond_angstrom": 2.001, "share_of_its_oxygens_on_Si": 0.44, "share_of_its_oxygens_on_Hf": 0.56}}, "Si_O_Si_bridges": 37, "oxygens_on_one_Si": 22, "O_O_bonds": 0}, "structure_from_the_learned_potentials": {"cell_angstrom": [10.5, 10.5, 29.0], "elements": "O Si Si O O Si Si O O Si O O Si O O O O O Si O O O O O O O O O Si O O Si O O O Si Si O O O Si O O O Si O O Si O O Si Si Si O Si O O O O Si O O Si Si Si O Si Si O O O O O O Hf O Hf Hf O O O O Hf Hf O Hf O O O O O O Hf Hf O O Hf Hf O O Hf O O Hf Hf O O O O Hf Hf O O Hf O O Hf O O O O O Hf O O Hf O Hf O Hf O O O O Hf O O O Hf O O O O Hf O O O O Sn O O O O Sn Sn O O O O O Sn Sc Sn O O Sc Sn", "tags": "01110100000101101000111101010101000000001111011110100011100101011101100111221122212122111222121122112212222111121121112212121211122222121122112111111111111111111111111", "positions_angstrom": [[0.079, 10.281, 7.703], [8.792, 1.735, 11.155], [7.592, 5.727, 10.904], [1.03, 3.711, 9.862], [1.404, 2.57, 7.5], [7.044, 3.416, 9.133], [5.028, 10.358, 7.068], [2.867, 2.865, 5.39], [10.083, 4.404, 7.723], [9.795, 4.608, 6.112], [2.537, 8.238, 8.472], [7.797, 2.328, 10.043], [1.362, 2.436, 5.878], [9.023, 8.88, 11.895], [3.963, 3.936, 11.828], [9.0, 10.304, 5.544], [8.676, 5.506, 12.117], [5.268, 10.115, 8.647], [1.043, 3.939, 8.299], [8.203, 4.44, 5.761], [8.748, 9.102, 9.16], [6.177, 8.112, 13.132], [9.946, 2.724, 11.691], [0.836, 9.157, 10.03], [4.459, 1.349, 6.764], [7.607, 9.011, 15.16], [0.972, 0.906, 5.488], [4.818, 1.013, 10.854], [0.024, 10.211, 6.066], [1.337, 4.173, 12.409], [4.045, 9.175, 6.535], [4.927, 4.573, 10.728], [6.815, 3.069, 7.544], [0.403, 8.743, 5.545], [2.076, 5.134, 7.905], [9.358, 0.05, 8.756], [3.682, 5.298, 8.127], [0.218, 3.483, 5.351], [10.279, 6.094, 5.662], [7.656, 1.917, 5.425], [4.596, 8.279, 12.532], [2.014, 8.109, 15.426], [4.567, 8.897, 11.021], [7.554, 7.256, 10.45], [0.621, 7.326, 6.285], [6.119, 5.367, 11.476], [3.968, 5.466, 9.739], [5.337, 10.12, 10.274], [6.88, 9.866, 10.728], [2.228, 7.192, 6.074], [0.994, 0.487, 14.755], [4.264, 2.882, 6.236], [7.805, 0.562, 6.29], [8.265, 0.832, 7.835], [6.513, 7.847, 14.706], [5.558, 3.466, 9.754], [7.793, 4.824, 9.55], [6.435, 10.212, 6.285], [4.238, 3.925, 7.493], [1.243, 7.239, 14.344], [4.31, 6.599, 7.373], [1.286, 6.618, 10.259], [3.308, 7.849, 7.083], [0.994, 3.016, 11.313], [1.153, 7.792, 9.173], [9.697, 0.72, 10.207], [7.058, 3.302, 5.973], [8.058, 8.77, 10.583], [3.883, 6.86, 12.439], [5.545, 3.432, 5.356], [0.199, 7.421, 7.869], [8.089, 1.154, 12.465], [2.06, 1.818, 11.349], [1.759, 2.119, 19.459], [3.949, 3.708, 22.123], [0.067, 3.711, 23.598], [5.044, 9.047, 19.328], [2.636, 0.391, 18.553], [5.364, 5.463, 21.64], [2.835, 5.458, 21.835], [2.509, 0.206, 23.646], [2.953, 2.467, 13.986], [6.613, 1.957, 23.223], [5.204, 5.374, 19.468], [8.086, 5.458, 21.835], [6.614, 8.956, 23.224], [3.653, 9.295, 17.781], [8.591, 4.635, 17.328], [8.823, 9.756, 17.596], [7.758, 7.206, 23.647], [5.318, 3.711, 23.595], [5.362, 1.961, 21.638], [10.303, 1.834, 19.338], [1.364, 8.955, 23.225], [5.313, 0.272, 15.973], [1.097, 0.124, 13.17], [1.364, 5.457, 23.226], [3.95, 7.208, 22.124], [5.188, 7.819, 15.574], [9.301, 3.555, 19.946], [1.363, 1.957, 23.223], [0.068, 0.21, 23.597], [6.534, 3.895, 19.658], [9.201, 3.708, 22.123], [9.2, 7.209, 22.124], [0.067, 7.212, 23.599], [0.113, 1.962, 21.64], [10.075, 7.109, 14.691], [8.993, 0.328, 20.04], [9.224, 2.751, 16.157], [9.697, 5.443, 18.868], [2.836, 8.957, 21.835], [1.908, 5.8, 14.159], [1.557, 3.834, 14.501], [7.759, 0.206, 23.646], [2.669, 3.823, 16.16], [3.724, 9.176, 15.624], [1.014, 5.067, 18.53], [2.508, 7.204, 23.648], [2.835, 1.959, 21.834], [0.364, 2.005, 14.907], [8.085, 8.958, 21.835], [4.186, 2.058, 15.62], [2.51, 3.707, 23.649], [0.754, 10.23, 18.865], [9.199, 0.208, 22.122], [3.808, 0.057, 20.053], [7.184, 2.126, 19.806], [3.689, 4.195, 19.428], [3.949, 0.208, 22.122], [5.317, 0.212, 23.596], [0.115, 5.462, 21.641], [8.086, 1.959, 21.833], [5.317, 7.211, 23.599], [9.727, 8.983, 19.232], [0.114, 8.961, 21.639], [0.225, 2.608, 17.517], [6.086, 0.714, 19.003], [6.614, 5.457, 23.225], [5.364, 8.961, 21.64], [4.432, 7.234, 19.938], [5.857, 5.916, 17.705], [7.76, 3.707, 23.648], [7.004, 0.19, 17.261], [10.446, 9.97, 15.401], [1.229, 7.747, 12.786], [10.204, 4.383, 15.078], [5.288, 1.663, 13.695], [9.391, 8.513, 16.09], [8.219, 1.918, 18.053], [5.517, 3.304, 16.286], [9.93, 7.455, 17.686], [9.248, 7.141, 20.005], [8.85, 5.401, 14.053], [2.288, 3.571, 18.115], [6.465, 8.891, 18.055], [7.781, 3.893, 14.896], [7.965, 1.237, 15.599], [2.45, 0.393, 15.549], [3.465, 1.877, 17.562], [0.417, 9.344, 11.891], [6.975, 0.674, 13.966], [6.75, 4.806, 16.409], [3.959, 9.332, 13.602], [7.322, 6.425, 15.011], [2.264, 5.985, 11.833], [3.853, 1.964, 12.252]]}, "structure_after_r2SCAN": {"cell_angstrom": [10.5, 10.5, 29.0], "elements": "O Si Si O O Si Si O O Si O O Si O O O O O Si O O O O O O O O O Si O O Si O O O Si Si O O O Si O O O Si O O Si O O Si Si Si O Si O O O O Si O O Si Si Si O Si Si O O O O O O Hf O Hf Hf O O O O Hf Hf O Hf O O O O O O Hf Hf O O Hf Hf O O Hf O O Hf Hf O O O O Hf Hf O O Hf O O Hf O O O O O Hf O O Hf O Hf O Hf O O O O Hf O O O Hf O O O O Hf O O O O Sn O O O O Sn Sn O O O O O Sn Sc Sn O O Sc Sn", "tags": "01110100000101101000111101010101000000001111011110100011100101011101100111221122212122111222121122112212222111121121112212121211122222121122112111111111111111111111111", "positions_angstrom": [[0.079, 10.281, 7.703], [8.714, 1.751, 11.124], [7.421, 5.77, 10.826], [0.923, 3.723, 9.848], [1.404, 2.57, 7.5], [6.98, 3.438, 9.114], [5.028, 10.358, 7.068], [2.867, 2.865, 5.39], [10.083, 4.404, 7.723], [9.795, 4.608, 6.112], [2.537, 8.238, 8.472], [7.833, 2.382, 9.958], [1.362, 2.436, 5.878], [8.796, 8.884, 11.867], [3.888, 3.852, 11.846], [9.0, 10.304, 5.544], [8.526, 5.564, 12.02], [5.268, 10.115, 8.647], [1.043, 3.939, 8.299], [8.203, 4.44, 5.761], [8.622, 9.153, 9.168], [5.728, 8.362, 13.078], [9.857, 2.716, 11.709], [0.757, 9.135, 10.004], [4.459, 1.349, 6.764], [7.031, 8.973, 15.156], [0.972, 0.906, 5.488], [4.671, 1.025, 10.843], [0.024, 10.211, 6.066], [1.28, 4.079, 12.351], [4.045, 9.175, 6.535], [4.833, 4.504, 10.744], [6.815, 3.069, 7.544], [0.403, 8.743, 5.545], [2.076, 5.134, 7.905], [9.358, 0.05, 8.756], [3.682, 5.298, 8.127], [0.218, 3.483, 5.351], [10.279, 6.094, 5.662], [7.656, 1.917, 5.425], [4.164, 8.353, 12.427], [1.394, 8.021, 15.411], [4.249, 8.947, 10.919], [7.316, 7.296, 10.374], [0.621, 7.326, 6.285], [6.002, 5.347, 11.489], [3.956, 5.426, 9.726], [5.149, 10.132, 10.255], [6.658, 9.838, 10.801], [2.228, 7.192, 6.074], [0.456, 0.429, 14.59], [4.264, 2.882, 6.236], [7.805, 0.562, 6.29], [8.265, 0.832, 7.835], [5.968, 7.845, 14.609], [5.522, 3.405, 9.792], [7.645, 4.893, 9.474], [6.435, 10.212, 6.285], [4.238, 3.925, 7.493], [0.685, 7.163, 14.279], [4.31, 6.599, 7.373], [1.223, 6.597, 10.225], [3.308, 7.849, 7.083], [0.889, 2.963, 11.248], [1.144, 7.787, 9.16], [9.657, 0.701, 10.235], [7.058, 3.302, 5.973], [7.857, 8.79, 10.543], [3.611, 6.863, 12.39], [5.545, 3.432, 5.356], [0.199, 7.421, 7.869], [7.906, 1.198, 12.372], [1.921, 1.743, 11.201], [1.0, 1.981, 19.191], [3.052, 3.662, 21.818], [-0.83, 3.665, 23.293], [4.38, 9.013, 19.113], [1.895, 0.27, 18.222], [4.467, 5.417, 21.335], [1.937, 5.412, 21.53], [1.611, 0.161, 23.341], [2.558, 2.355, 13.949], [5.715, 1.911, 22.919], [4.384, 5.333, 19.188], [7.189, 5.412, 21.53], [5.716, 8.91, 22.919], [3.026, 9.172, 17.574], [7.946, 4.644, 17.128], [8.351, 9.845, 17.294], [6.861, 7.16, 23.342], [4.42, 3.665, 23.29], [4.464, 1.915, 21.333], [9.544, 1.729, 19.089], [0.466, 8.909, 22.92], [4.647, 0.126, 15.91], [0.823, 0.227, 13.019], [0.466, 5.411, 22.921], [3.053, 7.162, 21.82], [4.602, 7.749, 15.399], [8.492, 3.483, 19.67], [0.466, 1.911, 22.918], [-0.83, 0.165, 23.292], [5.764, 3.9, 19.354], [8.303, 3.662, 21.818], [8.302, 7.163, 21.819], [-0.831, 7.166, 23.295], [-0.785, 1.916, 21.335], [9.522, 7.032, 14.568], [8.15, 0.276, 19.745], [8.58, 2.679, 15.901], [8.998, 5.375, 18.726], [1.938, 8.911, 21.53], [1.362, 5.734, 14.1], [1.064, 3.723, 14.395], [6.861, 0.16, 23.341], [2.107, 3.82, 16.066], [3.126, 9.081, 15.478], [0.319, 5.0, 18.384], [1.611, 7.159, 23.343], [1.938, 1.914, 21.529], [-0.162, 1.928, 14.783], [7.188, 8.912, 21.53], [3.711, 1.954, 15.589], [1.612, 3.661, 23.344], [0.033, 10.144, 18.732], [8.302, 0.163, 21.817], [3.041, -0.018, 19.754], [6.41, 2.124, 19.471], [2.908, 4.09, 19.329], [3.051, 0.162, 21.818], [4.419, 0.166, 23.291], [-0.783, 5.416, 21.336], [7.188, 1.913, 21.529], [4.419, 7.165, 23.294], [8.944, 8.931, 19.027], [-0.784, 8.915, 21.334], [-0.478, 2.582, 17.306], [5.354, 0.688, 18.689], [5.716, 5.411, 22.92], [4.466, 8.915, 21.336], [3.65, 7.198, 19.639], [5.038, 5.837, 17.399], [6.862, 3.661, 23.343], [6.428, 0.095, 17.038], [9.813, 9.822, 14.828], [0.841, 7.72, 12.748], [9.661, 4.27, 14.864], [4.953, 1.475, 13.655], [8.897, 8.508, 15.904], [7.515, 1.884, 17.76], [5.069, 3.154, 16.218], [9.293, 7.445, 17.514], [8.391, 7.081, 19.734], [8.327, 5.382, 13.941], [1.553, 3.482, 17.954], [6.025, 8.844, 18.057], [7.186, 3.892, 14.695], [7.401, 1.13, 15.324], [1.759, 0.25, 15.592], [2.822, 1.836, 17.431], [0.183, 9.366, 11.814], [6.648, 0.452, 13.629], [6.139, 4.786, 16.226], [3.348, 9.32, 13.452], [6.747, 6.406, 14.802], [1.955, 5.994, 11.906], [3.613, 1.911, 12.233]]}, "run_times": ["melt and quench of 2 cells with the learned potential PET-MAD, 64 runs (167 atoms): 2,119 to 5,516 s each on 4 vCPUs (AMD EPYC, Intel Xeon).", "r²SCAN relaxation, 127 runs (167 atoms): 116 to 1,240 s each on 16 vCPUs (AMD EPYC, Intel Xeon).", "HSE06 single point, 4 runs (167 atoms): 439 to 842 s each on 16 vCPUs (AMD EPYC, Intel Xeon)."]}